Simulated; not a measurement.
{"formula": "Y6Ni20P13", "space_group": "P-6", "property": "surface energy and work function", "of": {"face": "(1 0 -1 0)", "terminations": ["half a plane of Y, with Ni at 0.08 Å beneath it as cut", "half a plane of Y, with P at 0.55 Å beneath it as cut"]}, "method": {"name": "r²SCAN on a slab", "program": "dft", "known_error": "In our r²SCAN tests, work functions were 0.2 eV too low on average and up to 0.7 (37 faces of 16 crystals), and five elements' mean surface energies within 21% of measurement; compounds' are untested."}, "notes": ["The slab has no spin, so any moment that Ni would take up at the face is left out.", "The surface stress is rough: in our test on one face of a metal, it went from 0.8 to 1.9 N/m with the mesh and the thickness.", "The cut leaves half of one plane on each side, and a face that ends in a whole plane can have very different values.", "The cut breaks 15.9 Y–Ni (2.91 to 3.11 Å), 14.9 Ni–Ni (2.62 to 2.84 Å), 14.9 Ni–P (2.13 to 2.64 Å) and 10.6 Y–P (2.83 to 2.91 Å) bonds per nm², for the two new faces together.", "The slab's two sides differ, so its energy and stress are their means, and any pair of numbers is in the order of the terminations.", "The slab is bare and stoichiometric. A learned potential (PET-OMat) chose its cut and starting positions, from which r²SCAN relaxed it, with its middle held. A reconstruction may have been missed, and no other thickness was tried."], "structure": {"cell": {"a": 12.578, "c": 3.743}, "sites": [["Y", "3j", 0.1365, 0.5215, 0], ["Y", "3k", 0.1971, 0.1457, 0.5], ["Ni", "1a", 0, 0, 0], ["Ni", "1d", "1/3", "2/3", 0.5], ["Ni", "3j", 0.1053, 0.7504, 0], ["Ni", "3j", 0.3477, 0.0928, 0], ["Ni", "3j", 0.5622, 0.1383, 0], ["Ni", "3k", 0.0783, 0.3112, 0.5], ["Ni", "3k", 0.4214, 0.4038, 0.5], ["Ni", "3k", 0.5184, 0.262, 0.5], ["P", "1e", "2/3", "1/3", 0], ["P", "3j", 0.0517, 0.1963, 0], ["P", "3j", 0.3844, 0.2867, 0], ["P", "3k", 0.1899, 0.7203, 0.5], ["P", "3k", 0.4349, 0.0563, 0.5]], "relaxed_in": "r²SCAN", "starting_structure": "a calculated one from the Materials Project", "slab": {"atoms": 78, "thickness_A": 10.9, "surface_cell": {"a": 7.49, "b": 12.58, "gamma": 90.0}}}, "values": {"mean_surface_energy_J_per_m2": 1.64, "work_function_eV": [3.55, 3.82], "mean_tensile_surface_stress_averaged_over_directions_N_per_m": 1.2, "outer_atoms_move_out_from_slab_middle_A": [{"Y": -0.17}, {"Y": -0.23}]}, "ground_state": {"method": "r²SCAN", "program": "dft", "energy_above_hull_meV_per_atom": 0, "magnetic_order": "none"}, "notes_on_the_results": {"notes": ["Another cut of this face gives 1.6 J/m², as the mean of its two sides."]}, "run_times": {"this_property": ["The learned potential PET-OMat, first guess at the structure, which DFT may not use (39 atoms): 8 s on 4 vCPUs (AMD EPYC).", "The learned potential PET-OMat, screening and relaxations of candidate slabs, 5 runs: from 9 s (at most 112 atoms) to 4.7 min (at most 112 atoms, 2 faces) on 16 vCPUs (AMD EPYC), summing to 14 min.", "r²SCAN relaxation in a fixed cell, 6 runs (cell with vacuum): from 59 s (39 atoms, 30 k-points, 5 steps) to 19 min (117 atoms, 20 k-points, 10 steps) on 16 vCPUs (AMD EPYC), summing to 38 min.", "r²SCAN single point, 10 runs: from 75 s (39 atoms, 75 k-points, cell with vacuum) to 8.3 min (117 atoms, 30 k-points, cell with vacuum) on 16 vCPUs (AMD EPYC), summing to 40 min.", "Together these used 25 vCPU-hours.", "These runs were for 6 cuts of its faces together."]}}